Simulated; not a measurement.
{"formula": "MoPd12Au3", "space_group": "P4/mmm", "property": "Mössbauer parameters", "of": {"nucleus": "197Au"}, "method": {"name": "r²SCAN", "program": "dft", "known_error": "Those of linear gold(I) were 11 to 38% too small, and those of square-planar gold(III) up to 1.9 mm/s off, most of all where the measured one is near zero. These runs use the DFT code's usual PAW data, as the ground state did."}, "notes": ["The hyperfine field rests on the calculated magnetic order, leaves out its orbital and dipolar parts, which can be as large, and isn't given as a value. It has hardly been tested at this nucleus, and may be several times off.", "Spin–orbit coupling is left out, which can move the gradients at and beside Au. In our tests it moved some heavy elements' by next to nothing, and Bi's in Bi₂Se₃ by over half.", "The gradients are those of the magnetic state, whose order, uneven filling of the orbitals or slight distortion can give a site a gradient or an asymmetry that the structure's symmetry forbids."], "caution": "The crystal's structure or ground state is in some doubt; see the notes after the results.", "structure": {"cell": {"a": 3.944, "c": 15.807}, "sites": [["Mo", "1a", 0, 0, 0], ["Pd", "1c", 0.5, 0.5, 0], ["Pd", "1d", 0.5, 0.5, 0.5], ["Pd", "2h", 0.5, 0.5, 0.2465], ["Pd", "4i", 0, 0.5, 0.1176], ["Pd", "4i", 0, 0.5, 0.3741], ["Au", "1b", 0, 0, 0.5], ["Au", "2g", 0, 0, 0.2479]], "relaxed_in": "r²SCAN", "starting_structure": "a calculated one from the Alexandria database"}, "values": {"sites": {"Au1": {"isomer_shift_mm_per_s": null, "quadrupole_splitting_mm_per_s": 0.02, "Vzz_1e21_V_per_m2": 0.21, "asymmetry": 0, "Vzz_axis": "along c", "contact_hyperfine_field_T": null}, "Au2": {"isomer_shift_mm_per_s": null, "quadrupole_splitting_mm_per_s": 0.33, "Vzz_1e21_V_per_m2": 3.09, "asymmetry": 0, "Vzz_axis": "along c", "contact_hyperfine_field_T": null}}}, "ground_state": {"method": "r²SCAN", "program": "dft", "energy_above_hull_meV_per_atom": 21, "magnetic_order": "ferrimagnetic", "kind_of_order_is_decided_in_this_method": false}, "notes_on_the_results": {"notes": ["The parameters are for atoms at rest. Velocities are for the γ ray of 77.3 keV. The splitting has the sign of eQVzz, for the ground level's tabulated quadrupole moment Q of +547 mb (Stone, IAEA, INDC(NDS)-0833, 2021). A site's number counts its element's sites in the structure's order.", "At Au1 the isomer shift comes out as +0.96 mm/s.", "At Au1 the calculation gives a contact hyperfine field of −3.8 T, counted as positive along the crystal's net spin moment.", "At Au2 the isomer shift comes out as +1.33 mm/s.", "At Au2 the calculation gives a contact hyperfine field of +2.3 T, counted as positive along the crystal's net spin moment.", "By Löwdin's projections in the DFT code, Au1's d orbitals hold 9.70 electrons, and dxy + dx²−y² − (dxz + dyz)/2 − dz² is 0.00, with z along the axis of Vzz; Au2's d orbitals hold 9.72 electrons, and dxy + dx²−y² − (dxz + dyz)/2 − dz² is 0.00, with z along the axis of Vzz. These counts move charge from anions to cations, so they compare only between sites with like neighbours, and to about 0.03 electron. A positive imbalance makes Vzz more positive, but uneven p orbitals, which aren't counted, often outweigh it.", "The isomer shift is against a source in Pt, from the density at the nucleus by a straight line that is fitted to the measured shifts of 12 sites. It misses those by nearly a fifth of their range, so the shift isn't given as a value.", "The remaining notes are on the crystal's structure and ground state.", "The magnetic order is undecided, since the lowest states are too close to rank with confidence. DFT often gives a metal weak moments that the real one lacks, so this one's may not be real."]}, "run_times": {"this_property": ["r²SCAN single point with electric field gradients (16 atoms, 768 k-points, spin-polarised): 2.0 min on 16 vCPUs (Intel Xeon).", "r²SCAN single point with electric field gradients on a coarser k-mesh as a check (16 atoms, 392 k-points, spin-polarised): 3.3 min on 4 vCPUs (Intel Xeon).", "r²SCAN single point (16 atoms, 1,152 k-points, spin-polarised): 3.4 min on 16 vCPUs (Intel Xeon).", "Together these used 98 vCPU-minutes."]}}